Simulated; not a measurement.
{"formula": "Sn(IO3)4", "space_group": "P-1", "property": "point defect", "of": {"defect": "interstitial H"}, "method": {"name": "HSE06 supercell at one k-point, with the atoms held where r²SCAN+rVV10 left them after a search in PBEsol, and corrected for its size", "program": "VASP 6.6.1, with our DFT code for the band gap and the permittivities, and pydefect 0.10.1 for the correction"}, "notes": ["Charges from +1 to −1 were calculated, in a supercell of 68 atoms whose images lie 10.3 Å apart. There, at one mean-value k-point, away from Γ, VASP relaxed ten defect structures with PBEsol, and then, with r²SCAN+rVV10, the best at each charge that the defect held. A relaxation stops, often at its first step in the second functional, once it is predicted to gain under 4 meV more in the first or 8 meV in the second, and that gain is counted. One that runs out of steps may have up to 50 meV left. The size correction (after Kumagai and Oba) uses a static permittivity of 8.3 to 13.5 by axis.", "Only its likeliest places were calculated, so a lower one may have been missed. Only the nearest neighbours are listed, so longer bonds may be left out.", "The remaining notes are on the crystal's structure and ground state.", "The gap in r²SCAN+rVV10 is typically 20 to 30% too narrow, by our tests."], "caution": "Some of these results are doubtful; see the notes after them.", "structure": {"cell": {"a": 5.054, "b": 6.196, "c": 8.338, "alpha": 88.43, "beta": 88.81, "gamma": 89.26}, "sites": [["Sn", "1a", 0, 0, 0], ["I", "2i", 0.0142, 0.2946, 0.6544], ["I", "2i", 0.4969, 0.2293, 0.2598], ["O", "2i", 0.1435, 0.2515, 0.8605], ["O", "2i", 0.1585, 0.563, 0.6209], ["O", "2i", 0.2143, 0.0563, 0.2], ["O", "2i", 0.2672, 0.1377, 0.5533], ["O", "2i", 0.3057, 0.7996, 0.9261], ["O", "2i", 0.3479, 0.4818, 0.2094]], "relaxed_in": "r²SCAN+rVV10", "starting_structure": "a measured one from the Crystallography Open Database"}, "values": {"host_band_gap_eV": 4.21, "stable_charges": [1, -1], "transition_levels": [{"charges": "+1/-1", "above_valence_band_eV": 2.85, "below_conduction_band_eV": 1.36}]}, "ground_state": {"method": "r²SCAN+rVV10", "program": "our DFT code", "energy_above_hull_meV_per_atom": 4, "magnetic_order": "none"}, "notes_on_the_results": {"notes": ["VASP then ran HSE06 on three of the defect's structures and on the perfect cell, with the atoms held. Those are the states that were stable in r²SCAN or might become so, and the hybrid hasn't tested any other charge. The valence-band top is the perfect cell's highest level, moved by r²SCAN's step from its k-point to the true top, and the gap of 4.2 eV is HSE06's by our DFT code. These values leave out spin–orbit coupling, which narrows the ground state's gap by 0.04 eV.", "As the Fermi level rises through the gap, the defect's charge goes from +1 to −1. (+1/−1) lies 2.85 eV above the valence-band top and 1.36 eV below the conduction-band bottom. It takes more than one electron at once (negative U), and there the charge 0 lies 0.14 eV higher.", "Counting from the valence-band top, the study from r²SCAN+rVV10's energies, in the same gap, has (+1/−1) at 2.78 eV.", "At a charge of +1, it has 1 O at 1.03 Å. At a charge of −1, it has 1 O at 0.97 Å, and 2 O atoms have moved 0.6 to 0.9 Å off their sites.", "HSE06 often makes so wide a gap too narrow, by a few tenths of an eV or, in the widest, by over 2 eV, so levels may lie further from one edge or both than is given, and one just inside the true gap may be missed."], "on_the_method": {"known_error": "This sort of defect wasn't checked systematically, but donors' levels deeper than 0.1 eV were 0.3 eV from measured ones on average, and anion vacancies' 0.5 eV."}}, "run_times": {"this_property": ["Our DFT code, r²SCAN single point (17 atoms, 36 k-points): 15 s on 4 vCPUs (AMD EPYC).", "Our DFT code, r²SCAN single point (17 atoms, 144 k-points): 12 s on 16 vCPUs (AMD EPYC).", "Our DFT code, r²SCAN single point with band energies, 3 runs (17 atoms, 36 k-points): from 8 s (bands at 30 k-points) to 17 s (bands at 131 k-points) on 16 vCPUs (AMD EPYC), summing to 35 s.", "Our DFT code, HSE06 single point with band energies (17 atoms, 24 k-points, bands at 5 k-points): 77 s on 16 vCPUs (AMD EPYC).", "Our DFT code, r²SCAN single point with band energies (17 atoms, 72 k-points, bands at 4 k-points): 8 s on 16 vCPUs (AMD EPYC).", "Our DFT code, r²SCAN DFPT Γ-point phonons, permittivity and Born charges with their ground state (17 atoms, 36 k-points, further k-points of its own for the field's response): 36 s on 16 vCPUs (AMD EPYC).", "pydefect, finite-size charge corrections, 12 runs: 2 s each on 4 vCPUs (Intel Xeon), summing to 24 s.", "Its runs, timed or not, include those on the perfect crystal, and the semilocal search for the defect's structures."]}}